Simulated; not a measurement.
{"formula": "YMgAg", "space_group": "P-62m", "property": "Raman spectrum", "method": {"name": "harmonic modes at Γ, from force constants by perturbation theory in r²SCAN", "program": "The DFT code, with our own scripts for the modes and their symmetries", "known_error": "In our tests on 8 metals, half of 23 measured Raman lines were met within 2.1%, but three were 13 to 15% off."}, "notes": ["The lines' areas aren't calculated.", "The k-points can move a metal's low modes far: in our tests a denser mesh raised one by half in one metal, and made a large imaginary one real in another."], "caution": "Some of these results are doubtful; see the notes after them.", "values": {"lines_allowed_by_symmetry": 10, "strongest_line_cm-1": null, "strongest_line_percent_of_area": null, "strongest_line_efficiency_1e-9_per_cm_per_sr": null, "total_efficiency_1e-9_per_cm_per_sr": null, "lines": [{"frequency_cm-1": 78, "symmetry": "E′", "kinetic_energy_and_motion": "Ag 55%, Y 43%"}, {"frequency_cm-1": 90, "symmetry": "E′", "kinetic_energy_and_motion": "Ag 91%"}, {"frequency_cm-1": 109, "symmetry": "A1′", "kinetic_energy_and_motion": "Y 96%"}, {"frequency_cm-1": 111, "symmetry": "E″", "kinetic_energy_and_motion": "Y 100%"}, {"frequency_cm-1": 114, "symmetry": "E′", "kinetic_energy_and_motion": "Ag 52%, Y 45%"}, {"frequency_cm-1": 124, "symmetry": "E′", "kinetic_energy_and_motion": "Y 53%, Ag 46%"}, {"frequency_cm-1": 205, "symmetry": "E′", "kinetic_energy_and_motion": "Mg 84%"}, {"frequency_cm-1": 216, "symmetry": "E″", "kinetic_energy_and_motion": "Mg 100%"}, {"frequency_cm-1": 224, "symmetry": "E′", "kinetic_energy_and_motion": "Mg 95%"}, {"frequency_cm-1": 254, "symmetry": "A1′", "kinetic_energy_and_motion": "Mg 96%"}], "optical_modes_by_where_symmetry_allows_them": {"Raman": "2A1′ + 2E″", "infrared": "3A2″", "Raman and infrared": "6E′", "neither Raman nor infrared": "A1″ + 2A2′"}}, "structure": {"cell": {"a": 7.633, "c": 4.187}, "sites": [["Y", "3f", 0.4136, 0, 0], ["Mg", "3g", 0.7563, 0, 0.5], ["Ag", "1a", 0, 0, 0], ["Ag", "2d", "1/3", "2/3", 0.5]], "relaxed_in": "r²SCAN", "starting_structure": "a measured one from the Crystallography Open Database"}, "ground_state": {"method": "r²SCAN", "program": "dft", "energy_above_hull_meV_per_atom": 0, "magnetic_order": "none"}, "notes_on_the_results": {"notes": ["In r²SCAN the crystal has no gap, so any laser would be in resonance.", "A separate calculation of its harmonic spectrum, by frozen waves, found no imaginary mode at its own wavevectors."]}, "run_times": {"this_property": ["r²SCAN DFPT Γ-point phonons with their ground state (9 atoms, 588 k-points): 14 min on 16 vCPUs (Intel Xeon)."]}}